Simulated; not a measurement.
{"formula": "Rb3Na2OsO6", "space_group": "C2/m", "property": "magnetic ground state among collinear orders", "method": {"name": "r²SCAN", "program": "dft", "known_error": "On oxides and halides that come out as metals without a U in our tests, it told rightly whether a magnet has a net moment or is an antiferromagnet in 25 of 44, and gave moments to 32 of 38 that have no magnetic order. Its competing phases and elements may have used any of our builds. Put on one zero, their energies agreed within 0.13 meV per atom in nine of ten, but about one magnetic run in fifty ended in another state."}, "notes": ["The moments are spins alone, and a site's is that within a sphere whose radius is about 0.4 of its atom's shortest bond. That holds only a third to three quarters of a 4d or 5d ion's spin.", "A label such as O1 counts that element's sites, in the structure's order.", "The values with spin–orbit coupling rest on a further run, with no atom moved and the spins started along c. All the others leave it out.", "The polarisation is averaged over about 0.1 eV.", "The ground state's two gaps alone don't show whether spin–orbit coupling has inverted the bands.", "Without a U, r²SCAN can turn an insulating oxide or halide with moments into a metal.", "The magnetic orders were compared without spin–orbit coupling, which is strong on Os, and can change which is lowest.", "r²SCAN can give a metal moments that are too large, or that the real one lacks, and can choose the wrong order."], "caution": "Some of these results are doubtful; see the notes after them.", "values": {"magnetic_order": "ferromagnetic", "kind_of_order_is_decided_in_this_method": false, "net_moment_μB_per_formula_unit": 1.0, "magnetisation_T": 0.062, "site_moments_μB": {"Os": 0.42, "O1": 0.07, "O2": [0.07, -0.01]}, "spin_polarisation_at_fermi_level_percent": 100, "whole_band_gap_of_the_insulating_spin_eV": 1.72, "with_spin_orbit": {"sizes_of_spin_moments_μB": {"Os": 0.39}, "net_spin_moment_μB_per_formula_unit": 0.93}, "without_it_on_the_same_k_points": {"sizes_of_spin_moments_μB": {"Os": 0.42}, "net_spin_moment_μB_per_formula_unit": 1.0}, "list_of_orders": [{"order": "parallel spins", "energy_meV_per_magnetic_atom": 0}, {"order": "spins opposed in none of the Os–Os pairs at 5.93 Å, all at 6.42 Å and all at 7.33 Å", "energy_meV_per_magnetic_atom": 4.2}, {"order": "spins opposed in 1/3 of the Os–Os pairs at 5.93 Å, none at 6.42 Å and half at 7.33 Å", "energy_meV_per_magnetic_atom": 11.0}, {"order": "spins opposed in 2/3 of the Os–Os pairs at 5.93 Å, none at 6.42 Å and all at 7.33 Å", "energy_meV_per_magnetic_atom": 18.9}]}, "structure": {"cell": {"a": 5.939, "b": 10.269, "c": 6.425, "beta": 107.39}, "sites": [["Rb", "2a", 0, 0, 0], ["Rb", "4g", 0, 0.3238, 0], ["Na", "4h", 0, 0.1641, 0.5], ["Os", "2d", 0, 0.5, 0.5], ["O", "4i", 0.2965, 0, 0.6843], ["O", "8j", 0.1917, 0.3685, 0.6727]], "relaxed_in": "r²SCAN", "starting_structure": "a calculated one from the Alexandria database"}, "ground_state": {"method": "r²SCAN", "program": "dft", "energy_above_hull_meV_per_atom": 34}, "notes_on_the_results": {"notes": ["By their coarse meshes of k-points, the list's energies can be several meV off.", "The magnetic order is undecided, since the lowest states are too close to rank with confidence. One of them has opposed spins and no net moment, and the values are for another.", "This is the lowest state found from eight collinear starts. The list's distances and energies, per Os, are from rougher runs with fewer k-points, on the structure to which parallel spins first relaxed. With the two compared states relaxed and with the full k-points, the best other state (spins opposed in 1/3 of the pairs at 5.93 Å, none at 6.42 Å and half at 7.33 Å) lies 3.4 meV per Os higher. The best other state turns over less often than the simplest orders do, as with two layers up and two down, or unevenly, as with one spin in four. Against parallel spins, the lowest of the simplest lies at +18.9 meV per Os in the rougher runs. The list leaves out further states, from +21 up.", "Parallel spins gain 17.3 meV per Os by a distortion that changes the crystal's symmetry, to which an opposed order led, and the comparison allows for that.", "A distortion to a lower symmetry strains the crystal by up to 0.5% and shifts atoms by up to 0.03 Å, which is averaged out in the structure that is given. Before that averaging, Os has 6 O (2 at 1.87, 2 at 1.92 and 2 at 1.93 Å).", "It is a half-metal, with its gap in the minority spin."]}}